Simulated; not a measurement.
{"property": "capture of carriers at a defect's level", "host": "silicon", "formula": "Si", "space_group": "Fd-3m", "defect": "Ge on a site of Si next to Te on a site of Si", "symbol": "Ge_Si–Te_Si", "level": "(+1/0)", "series": ["Capture at the levels of Ge_Si–Te_Si in silicon", "Capture at the (+1/0) level of Ge_Si in silicon, alone and with a neighbouring defect", "Capture at the (+1/0) level of Te_Si in silicon, alone and with a neighbouring defect"], "method": "Every value is calculated by DFT, and not measured, in our plane-wave PAW DFT code. Each is under its method's name: the screened hybrid HSE06; DD-r²SCAN, which is r²SCAN with a share of 1/ε∞ = 0.089 of unscreened exact exchange; the middle-range hybrid HISS; or plain r²SCAN, whose gap is too narrow. The cell has 216 sites, on r²SCAN's lattice, with a shifted 2×2×2 k-mesh and smooth cutoffs centred on 300 eV (HSE06 and HISS) and 360 eV (DD-r²SCAN and r²SCAN). Each charge's start came from a search of many sites, shapes and spins in r²SCAN and HSE06, on an earlier build. HSE06 relaxed those starts. To find two states that a downhill path joins, one charge's structure is then given the other charge and relaxed. Each method relaxed both states at those spins, and followed each along the line through the minima, with closed shells kept unpolarised. Lower electronic states were searched for at both minima's structures, and not at the other points. The points take a looser SCF tolerance than the default, which moved a test's energy by under 0.2 meV. Where the carrier leaves its orbital on the defect, the difference of the two curves is extended as a straight line. Levels have Kumagai and Oba's correction (Phys. Rev. B 89, 195205), and count from that method's own band edges. Cross-sections follow Alkauskas, Yan and Van de Walle (Phys. Rev. B 90, 075202), on each method's anharmonic curves. All take HSE06's electron–phonon coupling with the bands within 26 meV of the edge, uncorrected for the cell's charge, and a point charge's Sommerfeld factor at HSE06's harmonic mean mass. That analysis is by our own code. There is no spin–orbit coupling, dispersion term, vibrational entropy or narrowing of the gap by vibrations.", "lab_check": {"result": "This kind missed most of the marks that were set before it was compared with measurements. Only its levels passed. The figures are HSE06's, mostly for Si, Ge and GaN, and no gate oxide or silicon nitride was checked.", "levels": "Passed in HSE06 and DD-r²SCAN, and missed in the other two. 55 of 57 were found, and missed by 0.13 eV on average (10% of the gap), and by up to 0.67. DD-r²SCAN's missed by 0.13, HISS's by 0.18 and r²SCAN's by 0.28. Differences within a host missed by 0.14 eV, which is 90% of their mean size, though those over 0.2 eV had the right sign in 93% of pairs. The only three in oxides (Ga₂O₃ and ZnO) were all about 0.4 eV too shallow (34 to 71% of their depth). HSE06's gaps of GaN and AlN are 8% too narrow, and the other hybrids' 5 to 16% too wide. Oxides' gaps may be further off.", "relaxation_energies": "Missed. 20 were too large by 0.17 eV on average (53% of the measured mean), as an offset and not a factor, and the other hybrids' were larger still. In GaN about 0.07 eV of that comes from how the measured ones are defined. Changes within a host were good to 28%, and those over 0.1 eV had the right sign in 96% of pairs. Ten phonon energies were 37% too low, largely as they leave out the ions beyond the cell.", "light": "Missed. All 16 energies were too low, by 0.45 eV on average (17%; DD-r²SCAN's missed by 12% and HISS's by 11%) and by up to 1.3 in ZnO, though changes over 0.2 eV within a host all had the right sign. Ten widths in GaN were within 11% on average, but their order was unreliable.", "cross_sections": "Missed badly. 30 of 44 got a value. The 16 that release under three times their relaxation energy were off by a median factor of 10, and by up to 10⁵. The other 14 were off by a median factor of about 6,000, and by up to 10¹⁰ or more, nearly all too low, as were all 7 at attractive centres.", "barriers": "Missed. The cross-sections' own had a value for only 11, which missed by 0.02 eV on average, or as much as their size. Of the 16 classical barriers on the curves, 8 were under 0.1 eV, and the rest were 0.12 to 2.3 eV. So a high barrier or a small cross-section here doesn't show that the real capture is slow."}, "known_error": "A random sample, of 69 levels of 25 defects, was repeated in HSE06 in a cell about twice as large, at one k-point. In gaps over 2 eV the levels moved by 0.3% of the gap on average, the relaxation energies by 1.5% of their mean and the barriers by 5% of theirs. In narrower gaps those were 1.3%, 7% and 27%, the last mostly in a few cases. Cross-sections typically moved under twofold, but at worst by over 10⁵ (in Ge). By the later, fuller set of those repeats, about one in nine distances between the minima, and one in seven Huang–Rhys factors, moved by 10% or more. Searching 26 crossings in all coordinates changed their barriers by about 20% of their mean, and lowered 5 by over 0.1 eV. In a small cell, VASP's HSE06 repeated 172 sums of the two relaxation energies to 0.3% of their mean in the wider gaps, and to 0.5% in the narrower. In one more it ended in another electronic state, and was 55% higher. A barrier that rests on an extended curve is rough. Searching 61 defects again, with three times the random moves, found a lower state at 7 of their 183 stable charges (4%).", "definitions": "Q is the mass-weighted distance along the straight line from the higher charge's minimum (x = 0) to the lower's (x = 1). A charge's relaxation energy is its energy at the other's structure above its own minimum. Its phonon energy is from the cell's curvature along Q about that minimum, and its Huang–Rhys factor counts the phonons in its relaxation. A barrier on the curves is the least classical energy at which the two states meet, with the carrier at its band's edge. Tunnelling or a crossing off the line can make a real activation energy far lower, and a repulsive centre's field adds to it. Marcus's is (released − λ)²/4λ, for the mean relaxation energy λ, where the two are within twofold. A capture is inverted if it releases more than the final charge's relaxation energy. Light's energies are vertical ones, between the level and that band's edge. They're given where they lie in the gap and both charges keep the carrier on the defect, and don't show that it glows. A width is at half height, for a Gaussian. It takes one vibration along the line for all those in the cell, and so is narrower than they would give wherever soft and stiff ones both take part. A cross-section is for direct capture by many phonons alone, into one final structure, and is the coefficient over √(3kT/m), with the density-of-states mass. It leaves out capture through excited or hydrogen-like states, other vibrations, Auger capture and light, so a real one can be far larger. The carrier is taken to be in its band, though many oxides trap holes by themselves. A host's atom between the sites, with an empty site beside it, has sometimes just swung aside by about 1 Å, with its bonds whole. A small v is a vacancy.", "notes_with_values_in_HSE06_unless_they_name_another_method": ["Some of these results are doubtful; see the notes after them."], "band_gap_eV": {"HSE06": 1.14, "DD-r²SCAN": 1.15, "HISS": 1.42, "r²SCAN": 0.77}, "level_above_valence_band_eV": {"HSE06": 1.02, "DD-r²SCAN": 0.98, "HISS": 1.3, "r²SCAN": 0.68}, "distance_between_the_minima_u½Å": {"HSE06": 0.39, "DD-r²SCAN": 0.41, "HISS": 0.38, "r²SCAN": 0.36}, "longest_move_of_an_atom_Å": {"HSE06": 0.03, "DD-r²SCAN": 0.04, "HISS": 0.03, "r²SCAN": 0.03}, "states": [{"charge": 1, "net_spin_μB": 1, "structure_in_HSE06": "One Ge lies 0.34 Å from a 4-fold site of Si, with 3 Si at 2.37 Å and 1 Te at 2.72 Å. One Te lies on a 4-fold site of Si, with 3 Si at 2.64 Å and 1 Ge at 2.72 Å. Those two atoms are 2.72 Å apart.", "relaxation_energy_eV": {"HSE06": 0.01, "DD-r²SCAN": 0.02, "HISS": 0.01, "r²SCAN": 0.01}, "phonon_energy_meV": {"HSE06": 29, "DD-r²SCAN": 28, "HISS": 29, "r²SCAN": 28}, "Huang_Rhys_factor": {"HSE06": 0.51, "DD-r²SCAN": 0.56, "HISS": 0.5, "r²SCAN": 0.43}}, {"charge": 0, "net_spin_μB": 0, "structure_in_HSE06": "One Ge lies 0.37 Å from a 4-fold site of Si, with 3 Si at 2.37 Å and 1 Te at 2.75 Å. One Te lies on a 4-fold site of Si, with 3 Si at 2.65 to 2.66 Å and 1 Ge at 2.75 Å. Those two atoms are 2.75 Å apart.", "relaxation_energy_eV": {"HSE06": 0.01, "DD-r²SCAN": 0.01, "HISS": 0.01, "r²SCAN": 0.01}, "phonon_energy_meV": {"HSE06": 28, "DD-r²SCAN": 27, "HISS": 28, "r²SCAN": 27}, "Huang_Rhys_factor": {"HSE06": 0.5, "DD-r²SCAN": 0.54, "HISS": 0.48, "r²SCAN": 0.41}}], "electron_capture": {"reaction": "Ge_Si–Te_Si(+1) + e⁻ → Ge_Si–Te_Si(0)", "centre": "attractive", "energy_released_eV": {"HSE06": 0.12, "DD-r²SCAN": 0.17, "HISS": 0.11, "r²SCAN": 0.1}, "barrier_rests_on_an_extended_curve_in": "HSE06, DD-r²SCAN, HISS and r²SCAN", "barrier_on_the_curves_eV": {"HSE06": 0.33, "DD-r²SCAN": "0.5 to 0.7, by where the extension begins", "HISS": 0.32, "r²SCAN": 0.27}, "Marcus's_barrier_eV": {"HSE06": 0.19, "DD-r²SCAN": 0.39, "HISS": 0.18, "r²SCAN": 0.16}, "emitted_light_eV": {"HSE06": 0.11, "DD-r²SCAN": 0.15, "HISS": 0.1, "r²SCAN": 0.09}, "its_width_at_0_K_eV": {"HSE06": 0.05, "DD-r²SCAN": 0.05, "HISS": 0.04, "r²SCAN": 0.04}, "absorbed_light_that_frees_the_carrier_eV": {"HSE06": 0.14, "DD-r²SCAN": 0.18, "HISS": 0.13, "r²SCAN": 0.11}, "doubts_on_the_cross_section": "In HSE06 the capture releases over three times its relaxation energy, where one vibration gives far too little, and other routes usually take over. An attractive centre often captures much faster through its hydrogen-like states.", "direct_multiphonon_cross_section_at_300_K_cm²": {"HSE06": 3.6e-15, "HISS": 4.4e-15, "r²SCAN": 7e-15}, "its_range_among_the_hybrids_in_decades": 0.1, "in_HSE06": {"coupling_eV_per_u½Å": 0.035, "coupling_taken_at": "Ge_Si–Te_Si(+1)", "Sommerfeld_factor_at_300_K": 7.4, "coefficient_at_300_K_cm³_per_s": 7.4e-08, "cross_section_cm²": {"150 K": 3.5e-15, "450 K": 4.3e-15}, "its_activation_energy_near_300_K_eV": 0.01}}, "hole_capture": {"reaction": "Ge_Si–Te_Si(0) + h⁺ → Ge_Si–Te_Si(+1)", "centre": "neutral", "energy_released_eV": {"HSE06": 1.02, "DD-r²SCAN": 0.98, "HISS": 1.3, "r²SCAN": 0.68}, "barrier_on_the_curves_eV": {"HSE06": "over 2.5", "DD-r²SCAN": "over 2.5", "HISS": "over 2.5", "r²SCAN": "over 2.5"}, "Marcus's_barrier_eV": {"HSE06": "over 2.5", "DD-r²SCAN": "over 2.5", "HISS": "over 2.5", "r²SCAN": "over 2.5"}, "emitted_light_eV": {"HSE06": 1.0, "DD-r²SCAN": 0.96, "HISS": 1.29, "r²SCAN": 0.66}, "its_width_at_0_K_eV": {"HSE06": 0.05, "DD-r²SCAN": 0.05, "HISS": 0.05, "r²SCAN": 0.04}, "absorbed_light_that_frees_the_carrier_eV": {"HSE06": 1.03, "DD-r²SCAN": 0.99, "HISS": 1.32, "r²SCAN": 0.69}, "doubts_on_the_cross_section": "In HSE06 the capture releases over three times its relaxation energy, where one vibration gives far too little, and other routes usually take over. The coupling along the line is very weak, as it is where symmetry forbids it, so other vibrations, or a band just past the edge, may carry the capture.", "direct_multiphonon_cross_section_at_300_K_cm²": {"HSE06": "under 1e-24", "DD-r²SCAN": "under 1e-24", "HISS": "under 1e-24", "r²SCAN": "under 1e-24"}, "in_HSE06": {"coupling_eV_per_u½Å": 0.0004, "coupling_taken_at": "Ge_Si–Te_Si(+1)", "Sommerfeld_factor_at_300_K": 1.0}}, "agreement_between_methods": {"the_level_lies": {"in the gap's upper half": "HSE06, DD-r²SCAN, HISS and r²SCAN"}, "the_lower_barrier_on_the_curves_is": {"the electron's": "HSE06, HISS and r²SCAN"}, "the_electron's_capture_is": {"inverted": "HSE06, DD-r²SCAN, HISS and r²SCAN"}, "the_hole's_capture_is": {"inverted": "HSE06, DD-r²SCAN, HISS and r²SCAN"}, "range_of_λ_among_the_hybrids_as_percent_of_its_mean": 9}, "atoms_in_HSE06": {"orbital_that_takes_the_carrier": "By Löwdin's projections at x = 0.5 and one k-point, which can make like atoms differ, it has 9% on Ge1 (mostly p), 8% on Si6 (mostly p), 8% on Si5 (mostly p), 7% on Te1 (mostly s) and 6% on Si4 (mostly p), and 24% on the half of the atoms that is furthest from the defect.", "bonds_and_near_distances_that_change_most_Å_from_+1_to_0": ["Ge1–Te1 2.722 → 2.751", "Si6–Te1 2.638 → 2.657", "Si5–Te1 2.637 → 2.655", "Si4–Te1 2.636 → 2.655", "Si2–Ge1 2.375 → 2.366", "Si3–Ge1 2.375 → 2.366"], "columns": "atom | place at x = 0, in Å from the defect's middle | move to x = 1, in Å | moments at x = 0 and 1, in μB", "nearest_atoms": ["Ge1 | 0.79 -0.79 -0.79 | 0.02 -0.02 -0.02 | 0.08 0.00", "Te1 | -0.79 0.79 0.79 | 0.00 0.00 0.00 | 0.04 0.00", "Si1 | -0.82 -2.02 -2.02 | 0.00 0.00 0.00 | 0.01 0.00", "Si2 | 2.02 0.82 -2.02 | 0.00 0.00 0.00 | 0.01 0.00", "Si3 | 2.02 -2.02 0.82 | 0.00 0.00 0.00 | 0.01 0.00", "Si4 | -2.30 2.30 -0.75 | -0.01 0.01 -0.01 | 0.07 0.00", "Si5 | 0.75 2.30 2.30 | 0.01 0.01 0.01 | 0.07 0.00", "Si6 | -2.30 -0.75 2.30 | -0.01 -0.01 0.01 | 0.07 0.00"]}, "curves_in_HSE06": {"columns": "x | Q in u½Å | the cell's energy in eV above its own minimum, of Ge_Si–Te_Si(+1) | of Ge_Si–Te_Si(0). Brackets mark a point that the curve leaves out, as one charge's electrons are changing their state there or before it, and a dash one that wasn't obtained.", "points": ["-12.62 | -4.87 | 2.664 | –", "-9.30 | -3.59 | 1.389 | (1.544)", "-6.18 | -2.38 | 0.609 | (0.749)", "-3.03 | -1.17 | 0.143 | 0.232", "0.00 | 0.00 | 0.000 | 0.014", "0.25 | 0.10 | 0.001 | 0.008", "0.50 | 0.19 | 0.004 | 0.004", "0.75 | 0.29 | 0.008 | 0.001", "1.00 | 0.39 | 0.015 | 0.000", "4.18 | 1.61 | 0.256 | 0.137", "7.69 | 2.96 | 0.839 | 0.590", "11.41 | 4.40 | 1.783 | 1.386", "15.45 | 5.96 | 3.147 | 2.584"]}, "host_crystal": {"primitive_cell_Å": ["0.0000 2.7221 -2.7221", "-2.7221 -2.7221 0.0000", "0.0000 2.7221 2.7221"], "supercell_matrix": [[-3, -6, -3], [-3, 0, 3], [-3, 0, -3]], "nearest_image_Å": 16.3, "means_over_directions_in_HSE06": {"optical_permittivity": 11.22, "static_permittivity": 11.2}, "masses_of_one_band_and_valley_in_HSE06": {"electron": {"density_of_states": 0.32, "harmonic_mean": 0.26}, "hole": {"density_of_states": 0.57, "harmonic_mean": 0.22}}}, "notes_on_the_results": {"notes_with_values_in_HSE06_unless_they_name_another_method": ["In HSE06, DD-r²SCAN, HISS and r²SCAN the carrier's orbital reaches across much of the cell, so its values may depend on the cell's size."]}, "run_times": ["HSE06 relaxation and search for lower electronic states in our DFT code, 3 runs (216 atoms): 29 to 44 s each on one H100.", "HSE06 in our DFT code: both charges' relaxations, the points of both curves, and the searches for lower electronic states (216 atoms): 297 s on one H100.", "HSE06 relaxation of the perfect supercell, and band edges in the primitive cell, in our DFT code (216 atoms): 23 s on one H200.", "HSE06 electron–phonon couplings with the band edges in our DFT code (216 atoms): 237 s on one H100.", "DD-r²SCAN in our DFT code: both charges' relaxations, the points of both curves, and the searches for lower electronic states (216 atoms): 473 s on one H100.", "DD-r²SCAN relaxation of the perfect supercell, and band edges in the primitive cell, in our DFT code (216 atoms): 19 s on one H200.", "HISS in our DFT code: both charges' relaxations, the points of both curves, and the searches for lower electronic states (216 atoms): 299 s on one H100.", "HISS relaxation of the perfect supercell, and band edges in the primitive cell, in our DFT code (216 atoms): 29 s on one H100.", "r²SCAN in our DFT code: both charges' relaxations, the points of both curves, and the searches for lower electronic states (216 atoms): 2,593 s on 32 vCPUs (AMD EPYC 9755).", "r²SCAN relaxation of the perfect supercell, and band edges in the primitive cell, in our DFT code (216 atoms): 34 s on 32 vCPUs (AMD EPYC)."]}